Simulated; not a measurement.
{"formula": "SrPdSbO6", "space_group": "P312", "property": "plasma frequency and Fermi velocity", "method": {"name": "r²SCAN", "program": "The DFT code and BoltzTraP2 26.3.1", "known_error": "In our tests on 28 metals, its plasma frequencies missed the measured ones by 13% in the median and were mostly too high, most of all in the magnets Fe and FeSn, at 1.7 and 2.6 times the measured."}, "notes": ["BoltzTraP2 interpolated the bands from 549 irreducible k-points. The sums over the Fermi surface are at 300 K, without spin–orbit coupling. The plasma frequency is Drude's, unscreened. All electrons are taken to have one mean free path λ, which isn't calculated. Correlations that make electrons heavier are left out.", "These are the figures of the magnetic order that is given, and can change much with that order.", "The remaining notes are on the crystal's structure and ground state.", "Without a U, r²SCAN can turn an insulating oxide or halide with moments into a metal.", "r²SCAN can give a metal moments that are too large, or that the real one lacks, and can choose the wrong order."], "caution": "The crystal's structure or ground state is in some doubt; see the notes after the results.", "structure": {"cell": {"a": 5.23, "c": 5.416}, "sites": [["Sr", "1a", 0, 0, 0], ["Pd", "1d", "1/3", "2/3", 0.5], ["Sb", "1f", "2/3", "1/3", 0.5], ["O", "6l", 0.0021, 0.3729, 0.7029]], "relaxed_in": "r²SCAN", "starting_structure": "a calculated one from the Alexandria database"}, "values": {"plasma_frequency_eV": 0.83, "rms_fermi_velocity_1e5_m_per_s": 0.77, "resistivity_times_mean_free_path_1e-16_ohm_m2": 59.0, "lowest_plasma_frequency_eV": 0.8, "highest_plasma_frequency_eV": 0.88, "resistivity_times_mean_free_path_along_best_axis_1e-16_ohm_m2": 54.5, "resistivity_times_mean_free_path_along_worst_axis_1e-16_ohm_m2": 61.5, "spin_polarisation_of_current_percent": -100}, "ground_state": {"method": "r²SCAN", "program": "dft", "energy_above_hull_meV_per_atom": 94, "magnetic_order": "ferromagnetic"}, "notes_on_the_results": {"notes": ["The plasma frequency is 0.80 eV in the ab plane and 0.88 along c, with a root mean square of 0.83.", "The resistivity times λ is 61.5 × 10⁻¹⁶ Ω m² in the ab plane and 54.5 along c, with a harmonic mean of 59.0.", "The mean plasma frequency is 0.01 eV for the majority spin and 0.83 eV for the minority spin, which add in squares. In these sums the two spins have 0.00 and 0.63 states per eV and atom. With one relaxation time, the current's spin polarisation is 100%, in favour of the minority spin.", "The remaining notes are on the crystal's structure and ground state.", "The Pd ions lie on a symmetry axis and, by a rough count from the net moment, may have their d level partly filled. Uniform strains that split it led to no clearly lower state, but no run started from a Jahn–Teller distortion that alternates from ion to ion. So r²SCAN could have missed a gap that needs such a distortion, or an order of the orbitals or charges."]}, "run_times": {"this_property": ["r²SCAN single point with band energies, 5 runs (9 atoms, 10×10×10 k-mesh, spin-polarised): from 18 s (bands at 88 k-points) to 37 s (bands at 320 k-points) on 16 vCPUs (AMD EPYC), summing to 2.5 min.", "BoltzTraP2, band interpolation and Boltzmann transport, 3 runs (9 atoms, 5 bands): from 3 s (217 irreducible k-points) to 4 s (549 irreducible k-points) on 4 vCPUs (AMD EPYC), summing to 11 s.", "Together these used 40 vCPU-minutes."]}}